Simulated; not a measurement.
{"formula": "La2AuSi", "space_group": "P2_1/m", "property": "Bader charges", "method": {"name": "r²SCAN, with Bader's analysis of the density", "program": "our DFT code", "known_error": "In our tests on over 100 crystals, our DFT code's and VASP's mean charges of an element differed by 0.01 e in the median, and by about 0.3 e at most, in perchlorates, where our DFT code's match a calculation with all the electrons."}, "notes": ["A Bader charge is not an oxidation state: in a salt it's usually smaller, and in an alloy it also counts how the atoms share the space.", "Our own script averages the atoms' charges, and gives any maximum of the density on a bond between two like atoms of a non-metal or metalloid to those atoms.", "Electrons between the atoms, as in an electride, count as an atom's unless the density has a maximum there.", "The values leave out spin–orbit coupling."], "caution": "The crystal's structure or ground state is in some doubt; see the notes after the results.", "structure": {"cell": {"a": 6.108, "b": 4.403, "c": 8.625, "beta": 109.47}, "sites": [["La", "2e", 0.205, 0.25, 0.4244], ["La", "2e", 0.7081, 0.25, 0.9336], ["Au", "2e", 0.1429, 0.25, 0.7876], ["Si", "2e", 0.6316, 0.25, 0.2918]], "relaxed_in": "r²SCAN", "starting_structure": "a calculated one from the Alexandria database"}, "values": {"mean_charges_e": {"La": 1.44, "Au": -1.52, "Si": -1.36}, "mean_basin_volumes_Å3": {"La": 24.4, "Au": 31.1, "Si": 29.4}}, "ground_state": {"method": "r²SCAN", "program": "our DFT code", "energy_above_hull_meV_per_atom": 58, "magnetic_order": "none", "kind_of_order_is_decided_in_this_method": false}, "notes_on_the_results": {"notes": ["The remaining notes are on the crystal's structure and ground state.", "The magnetic order is undecided, since the lowest states are too close to rank with confidence."]}, "run_times": {"this_property": ["Our DFT code, r²SCAN single point with Bader charges (8 atoms, 384 k-points): 6 s on 16 vCPUs (AMD EPYC)."]}}